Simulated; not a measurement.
{"material": "amorphous SiO₂/largely crystalline HfO₂ with an oxide layer of 75% V and 25% Tc", "family": "dipole layers between amorphous silica and largely crystalline hafnia", "design": {"dopant": "Tc", "codopant": "V", "share": 75}, "added_cations_1e14_per_cm2": {"Tc": 1.81, "V": 5.44}, "method": "Learned potentials made this structure. NEP89 quenched the two films, and PET-MAD relaxed them, and then, with every mass set to 25 u, melted the middle of the stack at 5000 K, held it at 3200 K for 4.5 ps, cooled it to 1400 K in 9 ps and then to 100 K, and relaxed it. r²SCAN at 500 eV (PAW, Γ point, dipole correction) then relaxed it for up to 12 steps, towards 0.12 eV/Å. Atoms tagged 0 stayed where the potentials put them, and those tagged 2 moved as one body. The undoped stacks' and crystalline oxides' values were calculated beforehand in the DFT code, with the same PAW files. A threshold shift is the vacuum step of a blank, which is the same stack with a layer of HfO₂, less this stack's. In trials with Tc alone, no chain of bonds joined the silica to the hafnia in 8 of 11 cells. The shift of such a cell is that of two separate faces with the oxide between them, and not of a bonded gate stack.", "check_against_measurements": "This method missed its check: for six elements, differences between mean shifts were 0.32 V off, where 0.25 was allowed and predicting no change gives 0.44. That supports a large change's direction, and not its size. The other quantities are unchecked. No measured shift was compared for Tc. No measured shift was compared for V.", "limits": "There is no silicon channel, gate metal or fixed charge, and the layer was put at the interface by hand. The potentials have no explicit long-range electrostatics. PET-MAD's energies favour large dipoles more than r²SCAN's do, so it probably exaggerates differences between layers. The slab's free faces can set its gap. The melt's height is fixed by an assumed volume for each oxide, which the added thickness mostly repeats.", "note": "This is one small glass. Its step scatters from glass to glass by 0.6 to 1.2 V, depending on the layer, so only the mean of many is a prediction. A state's shares are as the DFT code divides it among the atoms, and another division would give other shares.", "zero_of_the_shifts": "The blank only adds HfO₂ to HfO₂, which should shift nothing, yet its vacuum step lies 0.26 ± 0.05 V from that of the stack with no layer, for an unknown cause. So the zero of these shifts is unsure by about that much, and those from the blank were mostly more negative than the measured ones. This layer's mean shift is negative from the blank and positive from the stack with no layer, so the calculation doesn't show which way it moves a threshold.", "r2SCAN": {"vacuum_step_hafnia_less_silica_eV": -1.932, "slab_gap_eV": 0.259, "highest_filled_state_shares": {"O": 0.92, "Si": 0.06, "Hf": 0.0, "V": 0.02, "Tc": 0.0}, "lowest_empty_state_shares": {"O": 0.49, "Si": 0.0, "Hf": 0.03, "V": 0.01, "Tc": 0.47}, "threshold_shift_V": 0.008, "largest_force_left_eV_per_angstrom": 0.106, "dopants": {"Tc": {"effective_coordination_number": 3.91, "oxygen_bond_angstrom": 1.71, "share_of_its_oxygens_on_Si": 0.12, "share_of_its_oxygens_on_Hf": 0.5}, "V": {"effective_coordination_number": 3.76, "oxygen_bond_angstrom": 1.715, "share_of_its_oxygens_on_Si": 0.36, "share_of_its_oxygens_on_Hf": 0.32}}, "Si_O_Si_bridges": 42, "oxygens_on_one_Si": 12, "O_O_bonds": 0}, "structure_from_the_learned_potentials": {"cell_angstrom": [10.5, 10.5, 31.0], "elements": "O O O O O Si O Si O O O O Si O Si O Si O Si O O O O Si O Si Si Si O Si O O O Si O Si Si O Si Si O O Si O O Si O Si O O O O O O O Si Si O O O O Si O O O O O O Si O O Si O O O O Hf O Hf Hf Hf Hf O O O O O O O Hf O O O O O O Hf O Hf Hf O O O O O O Hf O O O O Hf O Hf O O O Hf O Hf O O O O Hf O O O O O Hf Hf Hf O O Hf Hf O O Hf O Hf Hf Hf O O O O O O V O V Tc O O O O Tc O O V O O O V O O O O V O V O", "tags": "111010001010100110011111111010010001111111010010001100111010000001000010112111222221212221211121221211112122112121212222221122122212111112112112111111111111111111111111111111", "positions_angstrom": [[4.297, 1.741, 10.463], [2.409, 7.443, 9.711], [5.113, 9.644, 10.505], [7.817, 4.798, 8.197], [9.663, 5.134, 10.157], [1.522, 1.25, 6.447], [5.402, 3.393, 7.94], [4.64, 0.647, 6.578], [8.474, 9.15, 10.532], [2.52, 8.545, 5.627], [4.278, 4.362, 10.018], [1.077, 5.396, 6.927], [4.396, 0.354, 9.658], [9.558, 6.74, 8.159], [8.636, 4.002, 7.041], [9.45, 1.018, 9.527], [2.301, 7.025, 11.243], [3.071, 0.876, 6.333], [10.462, 2.067, 8.8], [1.282, 8.084, 11.927], [7.871, 0.854, 11.674], [7.633, 6.745, 9.993], [4.223, 3.572, 12.468], [4.793, 2.956, 13.897], [6.44, 3.038, 11.159], [0.699, 9.402, 12.672], [7.046, 2.071, 12.337], [1.106, 8.886, 6.344], [8.168, 2.842, 13.235], [4.436, 5.568, 5.945], [0.708, 10.421, 5.884], [0.667, 3.062, 9.967], [4.964, 9.688, 5.944], [10.241, 6.297, 6.739], [1.336, 2.779, 5.841], [8.487, 7.531, 17.16], [4.963, 8.588, 11.771], [10.458, 10.446, 11.677], [4.806, 3.187, 11.025], [9.067, 0.123, 10.847], [5.948, 9.205, 15.537], [8.663, 5.328, 14.076], [2.011, 4.146, 6.473], [7.862, 3.116, 19.314], [1.316, 8.785, 7.971], [4.153, 4.334, 8.425], [1.675, 5.503, 11.148], [5.995, 3.208, 6.416], [0.04, 7.7, 5.961], [4.352, 5.691, 7.566], [8.902, 7.204, 12.32], [7.548, 5.511, 19.795], [7.597, 3.036, 6.31], [9.241, 5.176, 6.072], [2.892, 10.218, 9.541], [0.445, 4.441, 10.838], [7.878, 7.787, 11.218], [9.753, 3.099, 7.782], [7.19, 6.593, 17.284], [5.626, 4.54, 5.551], [3.855, 8.33, 7.866], [4.02, 8.399, 6.236], [4.667, 7.1, 5.5], [5.421, 1.825, 5.812], [1.115, 1.322, 7.992], [5.814, 1.718, 13.329], [2.792, 3.655, 7.827], [5.012, 0.698, 8.162], [2.661, 8.774, 8.888], [3.067, 4.83, 5.431], [3.835, 7.38, 11.748], [8.626, 5.834, 9.127], [1.062, 3.591, 17.608], [7.487, 8.219, 20.598], [2.186, 1.962, 25.567], [2.247, 8.848, 20.182], [3.994, 1.381, 21.478], [4.124, 6.788, 20.042], [7.435, 8.36, 25.14], [2.184, 5.773, 24.045], [0.435, 8.361, 25.143], [0.435, 3.109, 25.142], [7.436, 6.886, 23.752], [0.624, 2.696, 20.138], [0.434, 9.611, 23.558], [2.258, 7.11, 17.938], [0.436, 1.638, 23.753], [5.686, 7.214, 25.566], [0.436, 4.361, 23.56], [2.426, 2.727, 18.992], [9.183, 9.654, 25.514], [10.314, 10.486, 19.565], [2.078, 5.502, 21.938], [2.24, 0.461, 21.892], [9.184, 1.962, 25.566], [8.05, 3.192, 16.589], [3.936, 8.359, 25.144], [7.434, 1.637, 23.752], [6.021, 2.1, 19.071], [5.684, 5.773, 24.044], [9.065, 3.057, 21.582], [5.741, 2.89, 21.029], [3.36, 2.231, 14.432], [9.587, 7.233, 18.33], [2.185, 7.213, 25.569], [9.25, 0.312, 21.834], [5.684, 0.524, 24.042], [9.185, 7.212, 25.568], [4.16, 1.404, 19.523], [2.002, 0.668, 18.516], [3.933, 4.359, 23.561], [0.572, 9.797, 21.313], [7.434, 9.61, 23.556], [7.31, 4.712, 17.897], [3.933, 9.609, 23.559], [10.488, 3.991, 12.352], [2.182, 9.654, 25.517], [2.184, 0.524, 24.043], [0.435, 6.887, 23.753], [9.185, 0.525, 24.041], [5.685, 1.964, 25.567], [5.684, 4.405, 25.519], [5.631, 0.266, 21.928], [9.11, 5.564, 21.925], [7.435, 3.109, 25.143], [3.935, 1.637, 23.754], [9.531, 4.86, 17.42], [3.934, 6.886, 23.756], [7.433, 4.36, 23.559], [2.182, 4.404, 25.519], [7.302, 4.228, 21.355], [9.185, 5.774, 24.044], [7.398, 9.927, 21.419], [2.992, 3.077, 21.131], [5.474, 3.864, 14.954], [0.916, 5.488, 18.201], [3.792, 4.924, 21.188], [9.184, 4.403, 25.516], [4.37, 8.963, 18.358], [9.249, 1.729, 19.989], [5.685, 9.655, 25.516], [0.294, 4.237, 21.481], [8.99, 6.943, 20.312], [3.935, 3.109, 25.144], [6.182, 0.881, 17.309], [0.53, 9.335, 17.163], [5.657, 5.428, 21.911], [2.654, 4.742, 19.256], [2.995, 7.98, 14.685], [10.287, 8.07, 21.27], [0.564, 0.311, 17.742], [7.994, 9.124, 17.452], [9.393, 3.937, 13.687], [3.265, 7.962, 19.105], [1.15, 1.239, 16.107], [0.496, 6.444, 14.1], [7.419, 0.677, 19.859], [3.544, 10.412, 15.793], [7.019, 10.182, 16.36], [0.118, 5.508, 19.948], [10.134, 8.95, 13.798], [3.321, 9.463, 14.281], [6.435, 7.971, 11.928], [5.604, 3.836, 18.259], [8.022, 0.425, 15.252], [9.716, 3.19, 16.769], [1.945, 10.151, 13.41], [3.428, 2.424, 17.164], [9.005, 7.501, 15.65], [10.248, 3.287, 15.112], [2.829, 1.512, 15.901], [4.607, 9.487, 13.082], [9.634, 7.243, 13.997], [9.69, 1.692, 17.841]]}, "structure_after_r2SCAN": {"cell_angstrom": [10.5, 10.5, 31.0], "elements": "O O O O O Si O Si O O O O Si O Si O Si O Si O O O O Si O Si Si Si O Si O O O Si O Si Si O Si Si O O Si O O Si O Si O O O O O O O Si Si O O O O Si O O O O O O Si O O Si O O O O Hf O Hf Hf Hf Hf O O O O O O O Hf O O O O O O Hf O Hf Hf O O O O O O Hf O O O O Hf O Hf O O O Hf O Hf O O O O Hf O O O O O Hf Hf Hf O O Hf Hf O O Hf O Hf Hf Hf O O O O O O V O V Tc O O O O Tc O O V O O O V O O O O V O V O", "tags": "111010001010100110011111111010010001111111010010001100111010000001000010112111222221212221211121221211112122112121212222221122122212111112112112111111111111111111111111111111", "positions_angstrom": [[4.299, 1.724, 10.482], [2.404, 7.44, 9.704], [5.108, 9.627, 10.484], [7.817, 4.798, 8.197], [9.651, 5.13, 10.167], [1.522, 1.25, 6.447], [5.402, 3.393, 7.94], [4.64, 0.647, 6.578], [8.471, 9.135, 10.51], [2.52, 8.545, 5.627], [4.271, 4.347, 10.027], [1.077, 5.396, 6.927], [4.393, 0.351, 9.651], [9.558, 6.74, 8.159], [8.636, 4.002, 7.041], [9.467, 1.018, 9.556], [2.298, 7.012, 11.229], [3.071, 0.876, 6.333], [10.462, 2.067, 8.8], [1.281, 8.079, 11.909], [7.827, 0.819, 11.65], [7.614, 6.737, 9.98], [4.221, 3.536, 12.501], [4.787, 2.912, 13.934], [6.428, 3.038, 11.18], [0.673, 9.354, 12.703], [7.026, 2.041, 12.328], [1.106, 8.886, 6.344], [8.184, 2.781, 13.216], [4.436, 5.568, 5.945], [0.708, 10.421, 5.884], [0.682, 3.067, 9.945], [4.964, 9.688, 5.944], [10.241, 6.297, 6.739], [1.336, 2.779, 5.841], [8.538, 7.34, 17.112], [4.958, 8.576, 11.749], [10.401, 10.409, 11.744], [4.792, 3.176, 11.042], [9.052, 0.107, 10.851], [6.078, 9.175, 15.364], [8.639, 5.273, 13.989], [2.011, 4.146, 6.473], [7.808, 2.921, 19.215], [1.316, 8.785, 7.971], [4.153, 4.334, 8.425], [1.669, 5.491, 11.134], [5.995, 3.208, 6.416], [0.04, 7.7, 5.961], [4.352, 5.691, 7.566], [8.89, 7.183, 12.287], [7.503, 5.317, 19.768], [7.597, 3.036, 6.31], [9.241, 5.176, 6.072], [2.887, 10.217, 9.546], [0.444, 4.43, 10.819], [7.862, 7.782, 11.194], [9.753, 3.099, 7.782], [7.219, 6.439, 17.239], [5.626, 4.54, 5.551], [3.855, 8.33, 7.866], [4.02, 8.399, 6.236], [4.667, 7.1, 5.5], [5.421, 1.825, 5.812], [1.115, 1.322, 7.992], [5.82, 1.691, 13.346], [2.792, 3.655, 7.827], [5.012, 0.698, 8.162], [2.661, 8.774, 8.888], [3.067, 4.83, 5.431], [3.835, 7.367, 11.728], [8.626, 5.834, 9.127], [1.014, 3.454, 17.607], [7.479, 8.039, 20.612], [2.079, 1.728, 25.563], [2.218, 8.804, 20.087], [3.918, 1.169, 21.463], [4.021, 6.705, 20.081], [7.328, 8.125, 25.136], [2.077, 5.539, 24.041], [0.328, 8.126, 25.139], [0.328, 2.875, 25.138], [7.329, 6.652, 23.748], [0.574, 2.521, 20.135], [0.328, 9.377, 23.554], [2.194, 6.964, 17.934], [0.329, 1.404, 23.748], [5.579, 6.98, 25.562], [0.329, 4.127, 23.556], [2.383, 2.591, 18.97], [9.076, 9.419, 25.509], [10.274, 10.339, 19.532], [1.952, 5.295, 21.935], [2.143, 0.273, 21.884], [9.077, 1.728, 25.562], [7.994, 3.069, 16.508], [3.829, 8.125, 25.139], [7.327, 1.403, 23.748], [5.959, 1.906, 19.067], [5.577, 5.539, 24.04], [8.96, 2.853, 21.535], [5.757, 2.606, 21.037], [3.36, 2.12, 14.439], [9.596, 7.059, 18.327], [2.078, 6.979, 25.564], [9.163, 0.088, 21.827], [5.577, 0.29, 24.038], [9.078, 6.978, 25.564], [4.109, 1.186, 19.514], [1.961, 0.551, 18.467], [3.826, 4.125, 23.557], [0.479, 9.617, 21.291], [7.328, 9.376, 23.552], [7.21, 4.54, 17.858], [3.826, 9.375, 23.555], [10.498, 3.934, 12.326], [2.076, 9.42, 25.512], [2.077, 0.29, 24.039], [0.328, 6.653, 23.749], [9.078, 0.29, 24.037], [5.578, 1.729, 25.563], [5.577, 4.171, 25.514], [5.526, 0.03, 21.922], [9.019, 5.375, 21.92], [7.328, 2.875, 25.139], [3.828, 1.403, 23.749], [9.443, 4.668, 17.484], [3.828, 6.652, 23.752], [7.326, 4.126, 23.555], [2.075, 4.17, 25.515], [7.202, 4.036, 21.335], [9.078, 5.54, 24.039], [7.312, 9.747, 21.411], [2.997, 2.904, 21.075], [5.418, 3.79, 15.035], [0.823, 5.337, 18.197], [3.658, 4.787, 21.152], [9.077, 4.168, 25.512], [4.339, 8.767, 18.283], [9.178, 1.557, 19.926], [5.578, 9.421, 25.512], [0.18, 4.03, 21.478], [8.949, 6.742, 20.302], [3.828, 2.875, 25.14], [6.256, 0.737, 17.259], [0.538, 9.189, 17.138], [5.549, 5.202, 21.881], [2.587, 4.621, 19.266], [2.996, 7.907, 14.629], [10.348, 7.839, 21.171], [0.535, 0.178, 17.689], [8.064, 8.961, 17.318], [9.403, 3.879, 13.656], [3.2, 7.835, 19.067], [1.104, 1.131, 16.078], [0.522, 6.305, 13.885], [7.362, 0.485, 19.846], [3.549, 10.303, 15.811], [7.125, 10.095, 16.274], [0.033, 5.28, 19.936], [10.149, 8.828, 13.839], [3.311, 9.402, 14.268], [6.436, 7.978, 11.927], [5.512, 3.687, 18.353], [8.169, 0.386, 15.239], [9.653, 3.046, 16.739], [1.918, 10.109, 13.442], [3.405, 2.307, 17.154], [9.181, 7.234, 15.66], [10.24, 3.259, 15.104], [2.801, 1.395, 15.886], [4.583, 9.473, 13.058], [9.661, 7.105, 13.932], [9.625, 1.524, 17.778]]}, "run_times": ["melt and quench of 2 cells with the learned potential PET-MAD, 64 runs (174 atoms): 2,580 to 5,944 s each on 4 vCPUs (AMD EPYC, Intel Xeon).", "r²SCAN relaxation, 127 runs (174 atoms): 127 to 1,290 s each on 16 vCPUs (AMD EPYC, Intel Xeon).", "HSE06 single point, 4 runs (174 atoms): 1,443 to 2,003 s each on 16 vCPUs (Intel Xeon)."]}